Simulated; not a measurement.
{"material": "amorphous SiO₂/largely crystalline HfO₂ with an oxide layer of 75% P and 25% Dy", "family": "dipole layers between amorphous silica and largely crystalline hafnia", "design": {"dopant": "Dy", "codopant": "P", "share": 75}, "added_cations_1e14_per_cm2": {"Dy": 1.81, "P": 5.44}, "method": "Learned potentials made this structure. NEP89 quenched the two films, and PET-MAD relaxed them, and then, with every mass set to 25 u, melted the middle of the stack at 5000 K, held it at 3200 K for 4.5 ps, cooled it to 1400 K in 9 ps and then to 100 K, and relaxed it. r²SCAN in our DFT code at 500 eV (PAW, Γ point, dipole correction) then relaxed it for up to 12 steps, towards 0.12 eV/Å. Atoms tagged 0 stayed where the potentials put them, and those tagged 2 moved as one body. The undoped stacks' and crystalline oxides' values were calculated beforehand in our DFT code, with the same PAW files. A threshold shift is the vacuum step of a blank, which is the same stack with a layer of HfO₂, less this stack's. The learned potential is poor for open 4f shells, so it melted Y in place of Dy, and only the DFT relaxation tells the two apart. There Dy is trivalent, with its 4f electrons held in the core, so their levels are left out of the gap. In trials with P alone, no chain of bonds joined the silica to the hafnia in 3 of 16 cells. The shift of such a cell is that of two separate faces with the oxide between them, and not of a bonded gate stack.", "check_against_measurements": "This method missed its check: for six elements, differences between mean shifts were 0.32 V off, where 0.25 was allowed and predicting no change gives 0.44. That supports a large change's direction, and not its size. The other quantities are unchecked. Measured with Dy alone, in other stacks: about −0.25 V from a 1 nm cap, of which an unknown share reached the interface (Van Elshocht et al., Journal of Vacuum Science and Technology B 27, 209, 2009). No measured shift was compared for P.", "limits": "There is no silicon channel, gate metal or fixed charge, and the layer was put at the interface by hand. The potentials have no explicit long-range electrostatics. PET-MAD's energies favour large dipoles more than r²SCAN's do, so it probably exaggerates differences between layers. The slab's free faces can set its gap. The melt's height is fixed by an assumed volume for each oxide, which the added thickness mostly repeats.", "note": "This is one small glass. Its step scatters from glass to glass by 0.6 to 1.2 V, depending on the layer, so only the mean of many is a prediction. A state's shares are as our DFT code divides it among the atoms, and another division would give other shares.", "caution": "Some of these results are doubtful; see the notes after them.", "zero_of_the_shifts": "The blank only adds HfO₂ to HfO₂, which should shift nothing, yet its vacuum step lies 0.26 ± 0.05 V from that of the stack with no layer, for an unknown cause. So the zero of these shifts is unsure by about that much, and those from the blank were mostly more negative than the measured ones.", "threshold_shift_of_all_cells_V": {"mean": -0.463, "standard_error": 0.103, "cells": 126, "mean_from_the_stack_with_no_layer": -0.189}, "r2SCAN": {"vacuum_step_hafnia_less_silica_eV": -1.471, "slab_gap_eV": 4.132, "highest_filled_state_shares": {"Si": 0.0, "O": 0.96, "Hf": 0.04, "P": 0.0, "Dy": 0.0}, "lowest_empty_state_shares": {"Si": 0.0, "O": 0.44, "Hf": 0.52, "P": 0.01, "Dy": 0.04}, "threshold_shift_V": -0.461, "largest_force_left_eV_per_angstrom": 0.099, "dopants": {"Dy": {"effective_coordination_number": 4.88, "oxygen_bond_angstrom": 2.271, "share_of_its_oxygens_on_Si": 0.11, "share_of_its_oxygens_on_Hf": 0.56}, "P": {"effective_coordination_number": 3.93, "oxygen_bond_angstrom": 1.534, "share_of_its_oxygens_on_Si": 0.05, "share_of_its_oxygens_on_Hf": 0.73}}, "Si_O_Si_bridges": 45, "oxygens_on_one_Si": 6, "O_O_bonds": 0}, "structure_from_the_learned_potentials": {"cell_angstrom": [10.5, 10.5, 30.0], "elements": "Si O O O O Si Si O O O Si O Si O O Si Si O Si Si O O O O O O O Si O O Si O O O O O O O Si O Si Si O O Si O Si O O O O Si O O O O Si O O O Si O O Si O O Si O O Si Si Si O Hf Hf O O O O O O O O Hf O Hf O O O O O Hf O Hf O Hf O O O O O Hf Hf O O Hf Hf O O O O O Hf Hf O O O O Hf Hf O O O O Hf Hf O O O O Hf Hf O O Hf Hf O Hf Hf O O O Hf O O O P O O P O O P O O O P O O O O O P O O O O Dy Dy P", "tags": "00000101101101110010101010110010110000110110010101101101111000011010010022122212111111222121212112212111221211122211112212211211122222211221221111111111111111111111111111", "positions_angstrom": [[2.89, 8.423, 5.755], [7.888, 6.806, 6.103], [8.286, 2.009, 7.082], [9.665, 8.575, 5.607], [4.387, 8.602, 5.18], [7.734, 2.088, 13.522], [6.776, 9.222, 8.637], [4.176, 3.612, 9.71], [9.981, 6.052, 15.145], [8.072, 8.752, 7.773], [1.176, 0.627, 12.426], [8.254, 5.098, 10.876], [1.938, 3.24, 6.822], [7.27, 0.004, 9.578], [8.076, 6.149, 13.33], [9.424, 5.025, 9.728], [1.843, 8.073, 8.296], [3.144, 2.26, 6.342], [7.484, 7.644, 13.556], [1.388, 6.0, 6.297], [6.016, 2.09, 10.507], [4.971, 0.527, 5.59], [2.09, 9.894, 11.825], [1.742, 9.541, 5.398], [0.096, 6.056, 10.168], [8.966, 5.626, 8.292], [9.97, 3.465, 9.856], [8.714, 4.96, 12.44], [0.643, 9.047, 7.755], [0.4, 2.81, 6.518], [0.24, 2.003, 10.01], [2.182, 4.626, 6.059], [3.989, 8.053, 11.488], [8.162, 3.575, 13.093], [7.006, 9.18, 5.345], [5.868, 2.868, 6.034], [1.496, 6.551, 7.828], [10.315, 5.756, 5.999], [2.41, 8.383, 11.378], [6.134, 8.224, 9.787], [8.16, 8.385, 6.178], [6.664, 0.69, 10.947], [6.261, 2.141, 14.366], [10.125, 0.452, 6.127], [8.85, 5.644, 6.668], [1.848, 2.189, 10.346], [0.329, 9.528, 6.217], [2.06, 8.286, 9.82], [4.987, 1.571, 8.094], [7.588, 1.114, 12.227], [1.576, 7.153, 12.067], [9.874, 1.693, 7.099], [10.468, 1.07, 11.329], [5.565, 10.144, 11.503], [2.157, 7.042, 5.32], [6.336, 7.822, 12.455], [5.503, 8.534, 11.274], [2.159, 4.739, 10.959], [0.447, 10.377, 13.664], [5.635, 9.435, 7.51], [4.702, 1.822, 6.501], [6.578, 3.609, 8.396], [3.113, 8.473, 7.372], [0.978, 5.745, 11.504], [8.753, 1.442, 14.59], [1.97, 3.516, 8.407], [2.574, 3.573, 9.904], [10.328, 1.296, 8.584], [8.047, 4.34, 6.204], [5.427, 2.739, 9.17], [7.188, 3.207, 6.926], [5.518, 9.542, 5.896], [3.458, 2.106, 22.993], [10.457, 0.635, 24.386], [3.085, 7.469, 17.396], [6.953, 2.105, 22.997], [5.202, 4.593, 24.762], [5.208, 7.034, 24.813], [9.012, 0.68, 20.685], [5.209, 9.842, 24.759], [1.748, 3.071, 21.212], [4.442, 6.483, 16.081], [8.65, 3.308, 21.172], [10.45, 9.64, 20.622], [2.928, 5.542, 18.27], [8.196, 5.938, 16.248], [10.454, 4.633, 22.805], [10.452, 7.356, 23.0], [10.462, 9.884, 22.801], [7.396, 6.018, 20.432], [1.71, 9.839, 24.756], [3.399, 9.086, 20.281], [3.454, 4.634, 22.807], [3.445, 2.172, 20.705], [10.455, 2.108, 22.999], [6.13, 7.177, 19.542], [8.84, 4.229, 16.773], [3.455, 7.354, 23.003], [8.703, 4.593, 24.761], [6.759, 9.008, 18.87], [6.959, 7.352, 22.994], [10.275, 2.912, 17.152], [6.322, 8.694, 16.77], [9.923, 9.324, 18.69], [1.709, 1.781, 24.809], [3.458, 0.635, 24.384], [6.92, 4.171, 20.659], [8.701, 7.037, 24.82], [3.541, 3.209, 18.976], [8.676, 1.64, 17.724], [6.698, 6.829, 17.611], [3.461, 9.879, 22.802], [6.956, 5.886, 24.39], [8.704, 3.223, 23.288], [4.146, 7.567, 19.198], [3.769, 0.484, 19.638], [5.115, 5.138, 19.532], [4.321, 9.066, 16.827], [6.954, 0.637, 24.388], [8.705, 8.473, 23.285], [5.209, 2.997, 21.176], [1.703, 4.589, 24.761], [8.709, 9.846, 24.753], [5.396, 8.74, 21.068], [9.427, 10.068, 14.731], [1.704, 8.47, 23.285], [0.135, 9.279, 16.273], [1.666, 8.571, 21.131], [4.227, 1.462, 15.752], [5.203, 1.786, 24.815], [5.204, 3.225, 23.288], [5.208, 8.471, 23.286], [1.699, 7.031, 24.815], [6.956, 9.882, 22.804], [10.45, 5.885, 24.391], [7.244, 10.053, 20.621], [1.125, 0.723, 20.311], [1.706, 3.223, 23.285], [3.452, 5.884, 24.392], [8.619, 8.692, 21.113], [8.703, 1.786, 24.815], [6.956, 4.63, 22.806], [10.394, 2.318, 20.647], [7.031, 7.624, 15.136], [4.222, 4.263, 14.817], [1.739, 5.216, 14.194], [7.284, 2.009, 18.202], [6.47, 5.03, 15.536], [6.327, 2.009, 16.913], [0.941, 5.666, 15.395], [4.802, 4.272, 17.208], [6.703, 1.049, 19.226], [5.742, 1.341, 15.595], [8.327, 9.467, 16.675], [10.345, 5.019, 12.452], [0.999, 4.344, 16.268], [4.061, 4.593, 18.555], [7.16, 3.412, 18.762], [8.566, 8.831, 13.487], [1.609, 6.816, 16.189], [9.357, 7.296, 17.382], [0.169, 3.236, 18.97], [9.601, 8.789, 17.315], [2.271, 9.05, 18.437], [6.252, 10.425, 15.512], [1.975, 1.855, 13.087], [1.385, 1.73, 16.511], [2.879, 0.391, 17.423], [2.392, 3.04, 14.771], [4.987, 5.08, 15.809]]}, "structure_after_r2SCAN": {"cell_angstrom": [10.5, 10.5, 30.0], "elements": "Si O O O O Si Si O O O Si O Si O O Si Si O Si Si O O O O O O O Si O O Si O O O O O O O Si O Si Si O O Si O Si O O O O Si O O O O Si O O O Si O O Si O O Si O O Si Si Si O Hf Hf O O O O O O O O Hf O Hf O O O O O Hf O Hf O Hf O O O O O Hf Hf O O Hf Hf O O O O O Hf Hf O O O O Hf Hf O O O O Hf Hf O O O O Hf Hf O O Hf Hf O Hf Hf O O O Hf O O O P O O P O O P O O O P O O O O O P O O O O Dy Dy P", "tags": "00000101101101110010101010110010110000110110010101101101111000011010010022122212111111222121212112212111221211122211112212211211122222211221221111111111111111111111111111", "positions_angstrom": [[2.89, 8.423, 5.755], [7.888, 6.806, 6.103], [8.286, 2.009, 7.082], [9.665, 8.575, 5.607], [4.387, 8.602, 5.18], [7.83, 1.92, 13.47], [6.776, 9.222, 8.637], [4.207, 3.595, 9.705], [10.091, 5.759, 14.976], [8.072, 8.752, 7.773], [1.208, 0.51, 12.357], [8.275, 4.992, 10.84], [1.938, 3.24, 6.822], [7.273, -0.005, 9.552], [8.127, 5.966, 13.287], [9.457, 4.993, 9.702], [1.843, 8.073, 8.296], [3.144, 2.26, 6.342], [7.528, 7.463, 13.458], [1.388, 6.0, 6.297], [6.02, 2.041, 10.519], [4.971, 0.527, 5.59], [2.163, 9.81, 11.782], [1.742, 9.541, 5.398], [0.108, 6.032, 10.176], [8.966, 5.626, 8.292], [10.031, 3.445, 9.839], [8.769, 4.794, 12.38], [0.643, 9.047, 7.755], [0.4, 2.81, 6.518], [0.283, 1.978, 9.994], [2.182, 4.626, 6.059], [4.027, 7.964, 11.477], [8.251, 3.412, 13.057], [7.006, 9.18, 5.345], [5.868, 2.868, 6.034], [1.496, 6.551, 7.828], [10.315, 5.756, 5.999], [2.45, 8.286, 11.371], [6.149, 8.191, 9.754], [8.16, 8.385, 6.178], [6.676, 0.634, 10.93], [6.339, 1.888, 14.268], [10.125, 0.452, 6.127], [8.85, 5.644, 6.668], [1.896, 2.149, 10.314], [0.329, 9.528, 6.217], [2.084, 8.209, 9.82], [4.987, 1.571, 8.094], [7.688, 0.988, 12.152], [1.606, 7.076, 12.077], [9.874, 1.693, 7.099], [10.517, 1.002, 11.281], [5.607, 10.064, 11.511], [2.157, 7.042, 5.32], [6.387, 7.674, 12.366], [5.535, 8.458, 11.247], [2.202, 4.713, 10.925], [0.469, 10.218, 13.557], [5.635, 9.435, 7.51], [4.702, 1.822, 6.501], [6.578, 3.609, 8.396], [3.113, 8.473, 7.372], [1.01, 5.675, 11.489], [8.846, 1.272, 14.541], [1.97, 3.516, 8.407], [2.608, 3.543, 9.884], [10.328, 1.296, 8.584], [8.047, 4.34, 6.204], [5.452, 2.717, 9.176], [7.188, 3.207, 6.926], [5.518, 9.542, 5.896], [3.552, 1.699, 22.806], [10.552, 0.228, 24.199], [3.195, 7.136, 17.238], [7.048, 1.698, 22.81], [5.297, 4.186, 24.575], [5.303, 6.627, 24.626], [9.131, 0.292, 20.533], [5.304, 9.435, 24.572], [1.84, 2.69, 21.028], [4.536, 6.155, 15.912], [8.737, 2.911, 20.988], [10.568, 9.26, 20.439], [3.026, 5.174, 18.06], [8.291, 5.637, 16.042], [10.549, 4.226, 22.618], [10.546, 6.95, 22.813], [10.557, 9.477, 22.614], [7.472, 5.636, 20.263], [1.804, 9.432, 24.569], [3.502, 8.714, 20.119], [3.549, 4.227, 22.62], [3.535, 1.816, 20.511], [10.55, 1.701, 22.812], [6.218, 6.789, 19.354], [8.93, 3.949, 16.61], [3.55, 6.947, 22.816], [8.798, 4.186, 24.574], [6.852, 8.646, 18.726], [7.054, 6.945, 22.807], [10.359, 2.606, 16.971], [6.411, 8.406, 16.649], [10.035, 8.994, 18.512], [1.804, 1.374, 24.622], [3.553, 0.228, 24.197], [7.02, 3.788, 20.482], [8.796, 6.63, 24.633], [3.638, 2.83, 18.758], [8.785, 1.301, 17.531], [6.786, 6.5, 17.435], [3.556, 9.472, 22.615], [7.05, 5.48, 24.202], [8.798, 2.816, 23.101], [4.233, 7.189, 19.031], [3.881, 0.116, 19.485], [5.212, 4.746, 19.304], [4.417, 8.767, 16.701], [7.049, 0.23, 24.201], [8.8, 8.066, 23.098], [5.298, 2.624, 20.986], [1.798, 4.182, 24.574], [8.804, 9.439, 24.566], [5.49, 8.342, 20.897], [9.478, 9.867, 14.636], [1.799, 8.063, 23.098], [0.213, 8.976, 16.091], [1.769, 8.189, 20.956], [4.309, 1.157, 15.61], [5.298, 1.379, 24.628], [5.299, 2.818, 23.1], [5.303, 8.064, 23.099], [1.794, 6.624, 24.628], [7.05, 9.476, 22.617], [10.545, 5.478, 24.204], [7.371, 9.664, 20.461], [1.237, 0.352, 20.103], [1.801, 2.816, 23.098], [3.547, 5.478, 24.205], [8.736, 8.298, 20.926], [8.798, 1.378, 24.628], [7.051, 4.223, 22.619], [10.49, 1.945, 20.461], [7.063, 7.386, 15.016], [4.354, 3.982, 14.562], [1.861, 4.939, 14.053], [7.401, 1.65, 18.04], [6.575, 4.729, 15.343], [6.406, 1.641, 16.79], [1.043, 5.374, 15.243], [4.871, 3.899, 16.962], [6.852, 0.681, 19.07], [5.822, 1.032, 15.454], [8.409, 9.197, 16.545], [10.392, 4.876, 12.391], [1.084, 4.045, 16.109], [4.153, 4.216, 18.326], [7.27, 3.054, 18.586], [8.619, 8.639, 13.399], [1.695, 6.518, 16.05], [9.422, 6.998, 17.188], [0.233, 2.881, 18.795], [9.686, 8.484, 17.136], [2.369, 8.702, 18.288], [6.336, 10.121, 15.323], [2.025, 1.711, 13.019], [1.483, 1.43, 16.38], [2.969, 0.068, 17.308], [2.526, 2.786, 14.714], [5.09, 4.766, 15.596]]}, "notes_on_the_results": {"known_limit": "Where our DFT code holds a lanthanide's 4f shell in the core, it uses pslibrary's PAW files with an added f projector. That projector was set by agreement with VASP, so a repeat in VASP isn't wholly independent. "}, "run_times": ["melt and quench of 2 cells with the learned potential PET-MAD, 64 runs (170 atoms): 3,767 to 6,128 s each on 4 vCPUs (AMD EPYC).", "r²SCAN relaxation in our DFT code, 128 runs (170 atoms): 126 to 942 s each on 16 vCPUs (AMD EPYC, Intel Xeon).", "HSE06 single point in our DFT code, 4 runs (170 atoms): 458 to 932 s each on 16 vCPUs (AMD EPYC, Intel Xeon)."]}